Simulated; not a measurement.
{"formula": "CrPSe3", "space_group": "P2_1/m", "property": "one free layer's structure and bands, and the energy to peel it off the crystal", "method": {"name": "r²SCAN+rVV10, with HSE06 for the gap that is marked so", "program": "dft", "known_error": "Layers with moments or a Hubbard U are all but untested against measurement, and in our tests of r²SCAN+rVV10 on others its exfoliation energies lay within the wide scatter of measurements for three crystals and 35% under the one measurement for a fourth, the gaps of 11 monolayers were on average a fifth narrower than tunnelling spectra give on a substrate (which itself narrows them), and the ionisation energies of three dichalcogenides were within 0.15 eV of the usual values on a substrate, so that with the narrow gaps their affinities came out 0.4 to 0.6 eV too large, while wide-gap BN's ionisation energy was 1.5 eV too small. Those tests were all without HSE06."}, "notes": ["Those differ slightly, which adds to the error of any difference between the runs, and can by itself fail a check.", "X lies along the layer's a, and Y along its b.", "The layer's values leave out spin–orbit coupling.", "The free layer keeps the order of spins that it has within the crystal, and no other was tried.", "The layer was relaxed with about 14 Å of vacuum between its images, keeping its symmetry, and wasn't tested for distortions or unstable vibrations. Its cell is converged to about 0.3% by its stress, with any steps made between relaxations in fixed cells.", "The space group and the ground state are the bulk crystal's, as are the sizes of the errors in the later notes, though their warnings about the method hold for the layer too.", "The remaining notes are on the crystal's structure and ground state.", "Without a U, the gap in r²SCAN+rVV10 of a compound with moments on an open d shell can be several times too narrow.", "r²SCAN+rVV10 can choose the wrong magnetic order, or give one to a crystal that really has none."], "caution": "Some of these results are doubtful; see the notes after them.", "values": {"exfoliation_energy_meV_per_Å2": 18.1, "exfoliation_energy_meV_per_atom": 63, "layer_band_gap_eV": 0.52, "layer_gap_is_direct": false, "layer_least_direct_gap_within_one_spin_eV": 0.62, "layer_valence_top_at": "Γ", "layer_conduction_bottom_at": "X", "layer_band_gap_hse06_eV": 1.02, "layer_ionisation_energy_eV": 5.02, "layer_electron_affinity_eV": 4.5, "layer_magnetic_order": "ferromagnetic", "layer_net_moment_μB_per_formula_unit": 3.0, "layer_thickness_between_outermost_nuclei_Å": 3.61, "layer_strain_when_freed_percent": 0.0, "layer_spacing_in_the_crystal_Å": 6.44, "shortest_contact_between_layers_Å": 3.49}, "structure": {"free_layer": {"layer_group_in_its_standard_setting": "p2_1/m11", "cell": {"a": 6.174, "b": 11.258, "gamma": 90.0}, "columns": ["element", "x", "y", "height_Å", "moment_within_its_sphere_μB"], "atoms": [["Cr", 0.2415, 0.0845, -0.173, 2.86], ["Cr", 0.2415, 0.4155, -0.173, 2.86], ["Cr", 0.7585, 0.5845, 0.173, 2.86], ["Cr", 0.7585, 0.9155, 0.173, 2.86], ["P", 0.7499, 0.25, -1.753, 0.03], ["P", 0.2535, 0.75, -0.481, 0.03], ["P", 0.7464, 0.25, 0.481, 0.03], ["P", 0.2501, 0.75, 1.753, 0.03], ["Se", 0.3711, 0.25, -1.806, -0.05], ["Se", 0.9143, 0.0454, -1.587, -0.06], ["Se", 0.9143, 0.4546, -1.587, -0.06], ["Se", 0.427, 0.5929, -1.362, -0.05], ["Se", 0.427, 0.9071, -1.362, -0.05], ["Se", 0.9149, 0.75, -1.255, -0.07], ["Se", 0.0851, 0.25, 1.255, -0.07], ["Se", 0.573, 0.0929, 1.362, -0.05], ["Se", 0.573, 0.4071, 1.362, -0.05], ["Se", 0.0857, 0.5454, 1.587, -0.06], ["Se", 0.0857, 0.9546, 1.587, -0.06], ["Se", 0.6289, 0.75, 1.806, -0.05]], "relaxed_in": "r²SCAN+rVV10"}, "bulk_crystal": {"cell": {"a": 6.174, "b": 11.258, "c": 6.991, "beta": 112.96}, "sites": [["Cr", "4f", 0.2444, 0.0841, 0.4721], ["P", "2e", 0.6266, 0.25, 0.2246], ["P", "2e", 0.7849, 0.25, 0.5721], ["Se", "2e", 0.0032, 0.25, 0.2186], ["Se", "2e", 0.4976, 0.25, 0.6914], ["Se", "4f", 0.0199, 0.0936, 0.7123], ["Se", "4f", 0.4761, 0.0445, 0.2539]], "relaxed_in": "r²SCAN+rVV10", "starting_structure": "a calculated one from the Materials Project"}}, "ground_state": {"method": "r²SCAN+rVV10", "program": "dft", "energy_above_hull_meV_per_atom": 26, "magnetic_order": "ferromagnetic", "kind_of_order_is_decided_in_this_method": false}, "notes_on_the_results": {"notes": ["Where the edges lie is less sure than the gap, since other valleys may come close.", "In HSE06, by the DFT code, at the same positions and without spin–orbit coupling, the layer's gap is 1.02 eV. The crystal's gap in HSE06 is 0.92 eV.", "The shortest contact between the crystal's layers is P–Se, which may be partly a chemical bond, unlike those in the van der Waals crystals of our tests.", "The remaining notes are on the crystal's structure and ground state.", "The crystal's relaxation began in space group C2/m with 10 atoms in the primitive cell, and didn't keep that symmetry.", "The magnetic order is undecided, since an order that lay near or below parallel spins in rougher runs has no final run on this structure.", "The gap depends on the magnetic order: on the k-points of the final runs in r²SCAN+rVV10, an order with opposed spins at +18.7 meV per Cr has a gap about 0.5 eV wider than the given order's."]}, "run_times": {"this_property": ["r²SCAN+rVV10 single point, 10 runs (spin-polarised): from 14 s (20 atoms, 15 k-points, cell with vacuum) to 81 s (40 atoms, 54 k-points) on 16 vCPUs, summing to 7.6 min.", "r²SCAN+rVV10 relaxation in a fixed cell, 3 runs (40 atoms, 9 k-points, spin-polarised, cell with vacuum): from 57 s (6 steps) to 60 s (7 steps) on 16 vCPUs (AMD EPYC), summing to 2.9 min.", "r²SCAN+rVV10 single point with band energies, 3 runs (20 atoms, 15 k-points, spin-polarised, cell with vacuum): from 23 s (bands at 9 k-points) to 78 s (bands at 54 k-points) on 16 vCPUs (AMD EPYC), summing to 2.7 min.", "HSE06 single point with band energies (20 atoms, 4 k-points, bands at 5 k-points, spin-polarised, cell with vacuum): 1.8 min on 32 vCPUs (AMD EPYC).", "HSE06 single point with band energies (20 atoms, 18 k-points, bands at 5 k-points, spin-polarised): 1.7 min on 16 vCPUs (AMD EPYC).", "PBEsol+U single point, 6 runs (20 atoms, 8 k-points, spin-polarised): 15 to 31 s each on 4 vCPUs, summing to 2.3 min.", "PBEsol+U search for the lowest filling of the orbitals (20 atoms, 8 k-points, spin-polarised, light settings): 12 s on 4 vCPUs (AMD EPYC).", "HSE06 single point with band energies (20 atoms, 18 k-points, bands at 5 k-points, spin-polarised): 12 min on 16 vCPUs (AMD EPYC).", "Together these used 8.3 vCPU-hours."]}}